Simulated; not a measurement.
{"formula": "Sc2CrAl3", "space_group": "R-3m", "property": "magnetic ground state among collinear orders", "method": {"name": "r²SCAN", "program": "dft", "known_error": "On metals of V to Ni other than oxides and halides in our tests, it told rightly whether a magnet has a net moment or is an antiferromagnet in 82 of 96, made strong magnets' net moments 14% too large on average, and gave moments to 13 of 22 that have no magnetic order. Its competing phases and elements may have used any of our builds. Put on one zero, their energies agreed within 0.13 meV per atom in nine of ten, but about one magnetic run in fifty ended in another state."}, "notes": ["The moments are spins alone, and a site's is that within a sphere whose radius is about 0.4 of its atom's shortest bond.", "Plain r²SCAN's moments in the antiferromagnetic metals that we tested were about right where the measured ones are large, but 1 to 2 μB too high where those are about 2 μB or less. Plain r²SCAN also gives moments, small or large, to many metals that have no magnetic order."], "caution": "Some of these results are doubtful; see the notes after them.", "structure": {"cell": {"a": 5.397, "c": 12.809}, "sites": [["Sc", "6c", 0, 0, 0.374], ["Cr", "3a", 0, 0, 0], ["Al", "9d", 0.5, 0, 0.5]], "relaxed_in": "r²SCAN", "starting_structure": "a calculated one from the Alexandria database"}, "values": {"magnetic_order": "antiferromagnetic", "kind_of_order_is_decided_in_this_method": true, "net_moment_μB_per_formula_unit": 0.0, "site_moments_μB": {"Sc": [0.35, -0.35], "Cr": [3.18, -3.18]}, "list_of_orders": [{"order": "the ground state's order (spins opposed in all of the Cr–Cr pairs at 5.31 Å)", "energy_meV_per_magnetic_atom": -269}, {"order": "spins opposed in 2/3 of the Cr–Cr pairs at 5.31 Å", "energy_meV_per_magnetic_atom": -70}, {"order": "spins opposed in 1/3 of the Cr–Cr pairs at 5.31 Å", "energy_meV_per_magnetic_atom": -12.0}, {"order": "parallel spins", "energy_meV_per_magnetic_atom": 0}]}, "ground_state": {"method": "r²SCAN", "program": "dft", "energy_above_hull_meV_per_atom": 0}, "notes_on_the_results": {"notes": ["By their coarse meshes of k-points, the list's energies can be several meV off.", "Spins are opposed in all of the Cr–Cr pairs at 5.29 Å and in none at 5.40 Å. The spins form alternating (001) layers, 4.3 Å apart.", "This is the lowest state found from four collinear starts. The list's distances and energies, per Cr, are from rougher runs with fewer k-points, on the structure relaxed from parallel spins. With the two compared states relaxed and with the full k-points, this state lies 277 meV per Cr below parallel spins."]}}